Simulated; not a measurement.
{"formula": "TlZnSbCl6", "space_group": "P312", "property": "band gap", "method": {"name": "HSE06, without phonons or spin–orbit coupling, but for the values that name the coupling", "program": "dft", "known_error": "In our tests on ten halides of Tl or Pb, HSE06 without spin–orbit coupling missed the measured gap by 0.3 eV on average, either way."}, "notes": ["HSE06's band edges were sought on its k-mesh, at points where the ground state's bands lie at or near their edges, and where its own levels pointed to a narrower gap. So a place that symmetry doesn't fix is usually taken from those bands, and is only rough.", "The change that spin–orbit coupling makes to the gap is from HSE06 made self-consistent with it.", "In our tests on five halides of Tl or Pb, HSE06's gap with the coupling was 0.4 to 1.0 eV narrower than the measured one.", "Coordinates of k are in the reciprocal axes of the conventional cell."], "structure": {"cell": {"a": 6.657, "c": 6.818}, "sites": [["Tl", "1a", 0, 0, 0], ["Zn", "1d", "1/3", "2/3", 0.5], ["Sb", "1f", "2/3", "1/3", 0.5], ["Cl", "6l", 0.0225, 0.3821, 0.2858]], "relaxed_in": "r²SCAN+rVV10", "starting_structure": "a calculated one from the Alexandria database"}, "values": {"band_gap_eV": 3.82, "gap_type": "indirect, but nearly direct", "valence_top_at": "Γ", "conduction_bottom_at": "near k = (0.67, −0.33, 0.11)", "least_direct_gap_eV": 3.83, "least_direct_gap_at": "Γ", "band_gap_with_spin_orbit_eV": 3.56, "gap_type_with_spin_orbit": "indirect", "least_direct_gap_with_spin_orbit_eV": 3.71}, "ground_state": {"method": "r²SCAN+rVV10", "program": "dft", "energy_above_hull_meV_per_atom": 61, "band_gap_eV": 3.29, "band_gap_with_spin_orbit_eV": 3.04, "magnetic_order": "none"}, "run_times": {"this_property": ["HSE06 single point with band energies, 2 runs (9 atoms, 3×3×3 k-mesh): 32 s (bands at 5 k-points) and 37 s (bands at 1 k-point) on 16 vCPUs (Intel Xeon).", "HSE06+SOC single point with band energies (9 atoms, 3×3×3 k-mesh, bands at 1 k-point): 84 s on 16 vCPUs (Intel Xeon).", "Together these used 41 vCPU-minutes."]}}